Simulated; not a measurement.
{"formula": "LiPaUSe4", "space_group": "Imma", "property": "electric field gradients and quadrupole couplings", "method": {"name": "r²SCAN+rVV10", "program": "dft", "known_error": "In our tests on 74 crystals, none a known magnet or with a U, 83 quadrupole couplings lay typically 10% from the measured ones, but small ones can be far off, and in four salts with nearly degenerate d orbitals Fe's Mössbauer splittings were mostly 1.6 to 3 times too large."}, "notes": ["The gradients are for atoms at rest. Vzz is the tensor's principal value of largest size. A coupling is the size of eQVzz/h, for the isotope's tabulated quadrupole moment Q (Stone, IAEA, INDC(NDS)-0833, 2021). A site's number counts its element's sites in the structure's order.", "Spin–orbit coupling is left out, which can move the gradients at and beside Pa and U. In our tests it moved some heavy elements' by next to nothing, and Bi's in Bi₂Se₃ by over half.", "The gradients are those of the magnetic state, whose order, uneven filling of the orbitals or slight distortion can give a site a gradient or an asymmetry that the structure's symmetry forbids. Where it makes a site's atoms differ, the largest is given. An NQR line leaves out the hyperfine field of that order, which would split it.", "The remaining notes are on the crystal's structure and ground state.", "Few compounds of Pa have been made, so a missing competing phase is likelier than usual.", "A partly filled 5f shell has several states in r²SCAN, and a calculation can end in one that is up to 0.1 eV per atom above the lowest, with another gap and another ranking of the magnetic orders.", "The ground state's moments on protactinium and uranium are the spins alone, without the orbital moments that spin–orbit coupling brings. The real moments on protactinium and uranium, and their order, may be quite different, or they may vanish.", "r²SCAN puts the filled 5f levels of protactinium and uranium too high and the empty ones too low, so the real gap may be much wider than r²SCAN's.", "With spin–orbit coupling a gap in r²SCAN+rVV10 is usually too narrow, so it needn't be nearer the real one than the gap without.", "r²SCAN+rVV10 can choose the wrong magnetic order, or give one to a crystal that really has none."], "caution": "Some of these results are doubtful; see the notes after them.", "values": {"sites": {"Li": {"Vzz_1e21_V_per_m2": -0.016, "asymmetry": 0.72, "Vzz_axis": "along b", "isotope": "7Li", "quadrupole_coupling_size_MHz": 0.016, "highest_NQR_line_MHz": 0.008}, "Pa": {"Vzz_1e21_V_per_m2": null}, "U": {"Vzz_1e21_V_per_m2": null}, "Se1": {"Vzz_1e21_V_per_m2": 1.41, "asymmetry": 0.12}, "Se2": {"Vzz_1e21_V_per_m2": 1.8, "asymmetry": 0.02}}}, "structure": {"cell": {"a": 8.341, "b": 8.397, "c": 11.805}, "sites": [["Li", "4e", 0, 0.25, 0.6308], ["Pa", "4a", 0, 0, 0], ["U", "4c", 0.25, 0.25, 0.25], ["Se", "8h", 0, 0.0061, 0.2418], ["Se", "8i", 0.2378, 0.25, 0.0009]], "relaxed_in": "r²SCAN+rVV10", "starting_structure": "a calculated one from the Alexandria database"}, "ground_state": {"method": "r²SCAN+rVV10", "program": "dft", "energy_above_hull_meV_per_atom": 66, "magnetic_order": "antiferromagnetic", "kind_of_order_is_decided_in_this_method": false}, "notes_on_the_results": {"notes": ["In 10²¹ V/m², Vzz comes out as −7.82 (asymmetry 0.71) at Pa and −6.74 (asymmetry 0.93) at U. That isn't given as a value, since the f shell may be partly filled, and this calculation can't be relied on for which of its orbitals are filled.", "Where the asymmetry is near 1, Vzz's sign and axis say little.", "The remaining notes are on the crystal's structure and ground state.", "The magnetic order is undecided, since a last start reached a state below the one that is given, and no other orders were tried there.", "Relaxed from the opposed order's symmetrised structure, with the net moment held at 8 μB in the primitive cell, the crystal reaches a state with parallel spins that lies 13.3 meV per Pa or U atom below the state that is given."]}, "run_times": {"this_property": ["r²SCAN+rVV10 single point with electric field gradients (28 atoms, 108 k-points, spin-polarised): 11 min on 16 vCPUs (Intel Xeon)."]}}